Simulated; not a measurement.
{"formula": "Mg4Pd5Bi4", "space_group": "R3m", "property": "optical response and colour of a metal", "method": {"name": "r²SCAN", "program": "dft", "known_error": "In our tests on 21 metals, its reflectance near 633 nm missed the measured one by 4 percentage points in the median, but by 19 to 28 in copper, TiN and AuAl₂, and in an earlier test by 38 in VN."}, "notes": ["The spectrum is that of independent particles, without local fields or spin–orbit coupling. The free electrons' damping isn't calculated, but taken as 0.1 eV. The transitions between bands are smeared by 0.1 eV, and their lifetimes, which would smooth peaks and dips, are left out.", "A reflectance is a flat surface's at normal incidence, and the colour is that of its mirror reflection in daylight. They and ε are means over polarisations. The film is free-standing and has that mean ε, and the sunlight is AM1.5G. The sphere is far smaller than the wavelength, and a value for a range is a mean over photon energy. The dip is the lowest clear local minimum from 390 to 750 nm, and its place is only rough.", "The lowest plasmon is taken as the first energy at which ε₁ rises through zero with an ε₂ under 2, or under 5 if that zero is sharp. The strongest peak of energy loss can lie far higher. Over 8 eV ε₁ often grazes zero, so the plasmon can be many eV wide, and another zero could have counted. Its energy hasn't been tested against measurement."], "values": {"unscreened_plasma_energy_of_free_electrons_eV": 4.52, "least_unscreened_plasma_energy_over_polarisations_eV": 3.56, "polarisation_of_plasmon_and_onset": "across c", "lowest_plasmon_eV": 13.17, "interband_onset_eV": null, "reflectance_percent": {"450 nm": 49, "550 nm": 38, "633 nm": 34, "650 nm": 35}, "permittivity_at_633_nm": {"ε1": 3.2, "ε2": 8.4}, "dip_in_reflectance": {"wavelength_nm": 620, "reflectance_percent": 34}, "interband_ε2": {"0.5 eV": 61, "0.75 eV": 22, "1 eV": 13, "1.25 eV": 13, "1.5 eV": 9.6, "2 eV": 8.3, "3 eV": 16, "5 eV": 6.5}, "colour_CIELAB": {"L*": 68, "a*": -1, "b*": -12, "C*": 12}, "sunlight_absorbed_by_an_opaque_piece_percent": 45, "daylight_through_a_10_nm_film_percent": 37, "width_of_hyperbolic_range_eV": 0.0, "absorption_of_a_small_sphere_in_water_um2_per_um3": {"400 to 700 nm": 14, "700 to 1350 nm": 11}, "mean_interband_ε2_from_800_to_2500_nm": 19}, "structure": {"cell": {"a": 4.615, "c": 44.866}, "sites": [["Mg", "3a", 0, 0, 0], ["Mg", "3a", 0, 0, 0.2455], ["Mg", "3a", 0, 0, 0.4963], ["Mg", "3a", 0, 0, 0.7471], ["Pd", "3a", 0, 0, 0.0604], ["Pd", "3a", 0, 0, 0.3111], ["Pd", "3a", 0, 0, 0.5608], ["Pd", "3a", 0, 0, 0.8086], ["Pd", "3a", 0, 0, 0.934], ["Bi", "3a", 0, 0, 0.1227], ["Bi", "3a", 0, 0, 0.3735], ["Bi", "3a", 0, 0, 0.6245], ["Bi", "3a", 0, 0, 0.8705]], "relaxed_in": "r²SCAN", "starting_structure": "a calculated one from the Open Quantum Materials Database"}, "ground_state": {"method": "r²SCAN", "program": "dft", "energy_above_hull_meV_per_atom": 16, "magnetic_order": "none"}, "notes_on_the_results": {"notes": ["The free electrons' plasma energy is 4.52 eV (4.9 across c and 3.6 along c). The plasmon is given for light polarised across c, where the crystal conducts best. That polarisation's ε₁ first rises through zero at 1.73 eV, but with an ε₂ of 9.0 that is too damped to count as a plasmon. The lowest zero that is sharp, or has little loss, is the plasmon at 13.17 eV.", "Up to 8 eV, the mean ε₂ of the transitions between bands has a local peak of 18 at 2.7 eV. For light polarised across c, the ε₂ of the transitions between bands is already over 1 at 0.3 eV, the lowest energy that is looked at, so no onset is given. A clear window, in which it stays under 1 just above the plasmon, is looked for only where the plasmon lies under 5 eV.", "Between 0.5 and 5 eV, a small sphere of it in water absorbs with its most prominent peak at 1.68 eV, where its cross-section for each volume is 19 μm² per μm³ and ε is −2.3 + 9.1i for the polarisation that absorbs most. By 5 eV that cross-section has risen further, to 76. The sphere's plasmon needs ε₁ near −3.5 and a small ε₂.", "From 2.91 eV to 3.02 eV, ε₁ is negative for one polarisation and positive for another, and that is the widest of several such stretches. But to count as hyperbolic it has to be larger in size than ε₂ in both, and no such range is 0.05 eV wide. Within that stretch it comes nearest at 2.97 eV, where ε is 0.65 + 17i across c and −0.58 + 16i along c."]}, "run_times": {"this_property": ["r²SCAN single point with independent-particle optics (13 atoms, 256 k-points, 201 bands, k·p interpolation between the k-points): 2.6 min on 4 vCPUs (AMD EPYC)."]}}